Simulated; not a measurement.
{"formula": "(NH4)2CrCl5·H2O", "space_group": "Pnma", "property": "magnetic ground state among collinear orders", "method": {"name": "r²SCAN+U+rVV10 (U = 1 eV on Cr)", "program": "dft", "known_error": "On oxides and halides with a U in our tests, it told rightly whether a magnet has a net moment or is an antiferromagnet in 158 of 184, missed measured ordered moments by 0.3 μB on average, and gave an order to 10 of 11 that really have none. Its competing phases and elements may have used any of our builds. Put on one zero, their energies agreed within 0.13 meV per atom in nine of ten, but about one magnetic run in fifty ended in another state."}, "notes": ["The moments are spins alone, and a site's is that within a sphere whose radius is about 0.4 of its atom's shortest bond.", "In our tests on oxides, the gap in r²SCAN with a U missed measured ones by 0.5 eV on average, and was about as often too wide as too narrow."], "caution": "Some of these results are doubtful; see the notes after them.", "values": {"magnetic_order": "antiferromagnetic", "kind_of_order_is_decided_in_this_method": true, "net_moment_μB_per_formula_unit": 0.0, "site_moments_μB": {"Cr": [2.52, -2.52]}, "list_of_orders": [{"order": "the ground state's order (spins opposed in all of the Cr–Cr pairs at 6.32 Å and none at 6.80 Å)", "energy_meV_per_magnetic_atom": -1.2}, {"order": "spins opposed in half of the Cr–Cr pairs at 6.32 Å and all at 6.80 Å", "energy_meV_per_magnetic_atom": -0.9}, {"order": "spins opposed in none of the Cr–Cr pairs at 6.32 Å and half at 6.80 Å", "energy_meV_per_magnetic_atom": -0.8}, {"order": "spins opposed in half of the Cr–Cr pairs at 6.32 Å and half at 6.80 Å", "energy_meV_per_magnetic_atom": -0.8}, {"order": "parallel spins", "energy_meV_per_magnetic_atom": 0}]}, "structure": {"cell": {"a": 13.514, "b": 9.789, "c": 6.838}, "sites": [["N", "8d", 0.1362, -0.0068, 0.1679], ["H", "8d", 0.0324, 0.6692, 0.5519], ["H", "8d", 0.0621, 0.5094, 0.2003], ["H", "8d", 0.1435, -0.0105, 0.0188], ["H", "8d", 0.1668, 0.0818, 0.2221], ["H", "8d", 0.1705, 0.5901, 0.2299], ["Cr", "4c", 0.1103, 0.25, 0.6954], ["O", "4c", 0.4887, 0.25, 0.9797], ["Cl", "4c", 0.0077, 0.25, 0.9719], ["Cl", "4c", 0.2169, 0.25, 0.4228], ["Cl", "4c", 0.2478, 0.25, 0.8998], ["Cl", "8d", 0.1052, 0.0085, 0.6848]], "relaxed_in": "r²SCAN+U+rVV10 (U = 1 eV on Cr)", "starting_structure": "a calculated one from the Materials Project"}, "ground_state": {"method": "r²SCAN+U+rVV10", "program": "dft", "energy_above_hull_meV_per_atom": 0}, "notes_on_the_results": {"notes": ["By their coarse meshes of k-points, the list's energies can be several meV off.", "Spins are opposed in all of the Cr–Cr pairs at 6.32 Å and in none at 6.80 Å. The spins form alternating (010) layers, 4.9 Å apart. With its spins parallel, the net moment is 3.00 μB per formula unit, which counts the spin outside the spheres too.", "This is the lowest state found from 13 collinear starts. The list's distances and energies, per Cr, are from rougher runs with fewer k-points, on the structure relaxed from parallel spins. With the full k-points, and relaxed only where that promised a gain, this state lies 1.2 meV per Cr below parallel spins. Relaxing this order promised next to no gain, so its structure is the one to which the parallel start relaxed. The list leaves out further states, from −0.8 up."]}}